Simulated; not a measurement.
{"formula": "AgCu2PSe4", "space_group": "I-42m", "property": "point defect", "of": {"defect": "F on Se's site"}, "method": {"name": "r²SCAN supercell at one k-point, searched from several starting structures in PBEsol, corrected for its size, and set against HSE06's band edges", "program": "VASP 6.6.1, with our DFT code for the band edges and the permittivity, and pydefect 0.10.1 for the correction", "known_error": "Twenty donors' levels were 0.15 eV from measured ones on average, but the seven deeper than 0.1 eV were 0.4 off and the worst 1.4; formation energies were 0.5 eV off for Schottky and Frenkel pairs, nearly all in halides, and a like calculation of neutral oxygen vacancies was 0.8 eV off."}, "notes": ["Charges from +1 to −1 were calculated, in a supercell of 48 atoms whose images lie 10.5 Å apart. There, at one mean-value k-point, away from Γ, VASP relaxed eight defect structures with PBEsol, and then, with r²SCAN, the best at each charge that the defect held. A relaxation stops, often at its first step in the second functional, once it is predicted to gain under 4 meV more in the first or 8 meV in the second, and that gain is counted. One that runs out of steps may have up to 50 meV left. The size correction (after Kumagai and Oba) uses a static permittivity of 12.1 to 12.3 by axis, from our DFT code's perturbation theory with r²SCAN. That functional gives this crystal a direct gap of only 0.53 eV, so the permittivity is a rough one, from a coarse k-mesh that avoids the points of high symmetry.", "F₂ is taken as no richer than at 1000 K and 1 bar, and all else is at 0 K.", "Only the nearest neighbours are listed, so longer bonds may be left out.", "The remaining notes are on the crystal's structure and ground state.", "r²SCAN puts Cu's and Ag's filled d levels too high, so such a compound's gap is typically 0.6 to 1.1 eV too narrow, and can close."], "caution": "Some of these results are doubtful; see the notes after them.", "values": {"host_band_gap_eV": 1.25, "stable_charges": null, "transition_levels": [{"charges": "0/-1", "above_valence_band_eV": null, "below_conduction_band_eV": null}], "formation_energy_with_fermi_level_at_valence_band_top_eV": {"0": null, "-1": 2.25}, "formation_energy_with_fermi_level_in_mid_gap_eV": null, "growth_for_these_energies": {"favours_the_defect": "most", "chemical_potentials_from_elements_at_0_K_eV": {"F": -3.29, "Se": -0.12}, "in_equilibrium_with": ["solid Ag₂PSe₃ from the Materials Project", "solid Cu₃PSe₄ from the Materials Project", "solid PF₅ from the Materials Project", "solid Ag₇PSe₆ from the Materials Project"]}}, "structure": {"cell": {"a": 5.788, "c": 10.389}, "sites": [["Ag", "2a", 0, 0, 0], ["Cu", "4d", 0, 0.5, 0.25], ["P", "2b", 0, 0, 0.5], ["Se", "8i", 0.2214, 0.2214, 0.3693]], "relaxed_in": "r²SCAN", "starting_structure": "a calculated one from the Alexandria database"}, "ground_state": {"method": "r²SCAN", "program": "our DFT code", "energy_above_hull_meV_per_atom": 0, "magnetic_order": "none"}, "notes_on_the_results": {"notes": ["Aligned by the mean electrostatic potential, HSE06's valence-band top lies 0.52 eV below r²SCAN's, and its conduction-band bottom 0.20 eV above r²SCAN's, whose gap is 0.53 eV with the supercell's settings. Unless it is said below, a deep level stays put while those edges move, so its depth changes by that edge's shift.", "At a charge of −1, it has 2 Cu at 2.08 Å and 1 Ag at 2.37 Å, where Se had 1 P at 2.26 Å, 2 Cu at 2.40 Å and 1 Ag at 2.65 Å (of which 1 P is now 2.90 Å away), and lies 0.8 Å off the site.", "The charge +1 would be stable if its energy weren't taken to move with the valence-band top from r²SCAN to HSE06. In our runs HSE06 gave about two thirds of such defects a positive charge, so any level near that band may be wrong, and +1 may be stable. The hole at a charge of 0 may then be deep, so that charge's energy and levels aren't settled. That charge may be the lowest in mid-gap, so the energy there isn't settled.", "These numbers aren't settled, and are only for information. The charges that came out stable are 0 and −1. With the Fermi level at the valence-band top, the formation energy came out at 2.21 eV at a charge of 0. Counted from the valence-band top, the runs put the level (0/−1) at 0.04 eV. In mid-gap the formation energy came out at 1.62 eV.", "With the Fermi level at the valence-band top, the formation energy is 2.48 eV at a charge of +1. By these runs that charge is never stable, and in a larger cell the defect may not keep it."]}, "run_times": {"this_property": ["Our DFT code, r²SCAN single point (8 atoms, 75 k-points): 7 s on 4 vCPUs (AMD EPYC).", "Our DFT code, HSE06 single point with band energies (8 atoms, 5×5×5 k-mesh, bands at 4 k-points): 80 s on 16 vCPUs (AMD EPYC).", "Our DFT code, r²SCAN single point with band energies (8 atoms, 5×5×5 k-mesh, bands at 4 k-points): 10 s on 4 vCPUs (AMD EPYC).", "Our DFT code, r²SCAN DFPT permittivity and Born charges with their ground state (8 atoms, 75 k-points): 11 min on 4 vCPUs (AMD EPYC).", "Our DFT code, r²SCAN DFPT Γ-point phonons with their ground state (8 atoms, 75 k-points): 11 min on 16 vCPUs (AMD EPYC).", "pydefect, finite-size charge corrections, 8 runs: 2 to 3 s each on 4 vCPUs (AMD EPYC), summing to 20 s.", "Its runs, timed or not, include those on the perfect crystal, and any on an element, but not those behind its hull of competing phases."]}}